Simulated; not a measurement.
{"formula": "Mg2SiS4", "space_group": "Pnma", "property": "point defect", "of": {"defect": "Si vacancy"}, "method": {"name": "HSE06 supercell at one k-point, with the atoms held where r²SCAN left them after a search in PBEsol, and corrected for its size", "program": "VASP 6.6.1, with our DFT code for the band gap and the permittivities, and pydefect 0.10.1 for the correction", "known_error": "This sort of defect wasn't checked systematically, but donors' levels deeper than 0.1 eV were 0.3 eV from measured ones on average, and anion vacancies' 0.5 eV; it binds localised holes less deeply than our study in r²SCAN, by up to 2 eV in the widest gaps."}, "notes": ["Charges from +4 to −4 were calculated, in a supercell of 56 atoms whose images lie 9.5 Å apart. There, at one mean-value k-point, away from Γ, VASP relaxed 65 defect structures with PBEsol, and then, with r²SCAN, the best at each charge that the defect held. A relaxation stops, often at its first step in the second functional, once it is predicted to gain under 4 meV more in the first or 8 meV in the second, and that gain is counted. One that runs out of steps may have up to 50 meV left. The size correction (after Kumagai and Oba) uses a static permittivity of 8.5 to 9.5 by axis.", "The remaining notes are on the crystal's structure and ground state.", "The gap in r²SCAN is typically 20 to 30% too narrow, by our tests."], "caution": "Some of these results are doubtful; see the notes after them.", "values": {"stable_charges": null, "transition_levels": null}, "structure": {"cell": {"a": 12.722, "b": 7.434, "c": 5.926}, "sites": [["Mg", "4a", 0, 0, 0], ["Mg", "4c", 0.2312, 0.25, 0.4927], ["Si", "4c", 0.4105, 0.25, 0.9059], ["S", "4c", 0.065, 0.25, 0.739], ["S", "4c", 0.4078, 0.25, 0.2611], ["S", "8d", 0.1661, 0.5242, 0.2533]], "relaxed_in": "r²SCAN", "starting_structure": "a calculated one from the Materials Project"}, "ground_state": {"method": "r²SCAN", "program": "our DFT code", "energy_above_hull_meV_per_atom": 0, "magnetic_order": "none"}, "notes_on_the_results": {"notes": ["VASP then ran HSE06 on eight of the defect's structures and on the perfect cell, with the atoms held. Those are the states that were stable in r²SCAN or might become so, and the hybrid hasn't tested any other charge. The valence-band top is the perfect cell's highest level, moved by r²SCAN's step from its k-point to the true top, and the gap of 4.0 eV is HSE06's by our DFT code.", "Its levels in HSE06 aren't settled, since not every run finished soundly.", "Counting from the valence-band top, the study from r²SCAN's energies, in the same gap, has (+2/+1) at 1.28 eV; (+1/0) at 1.62 eV; (0/−3) unsettled at 2.53 eV; (−3/−4) at 3.13 eV. That study's energy at a charge of −3 isn't plain r²SCAN's, whose self-interaction tends to spread a carrier. The trapped hole's energy is taken from its orbital, as calculated in the same structure without that carrier.", "These further numbers aren't settled. By HSE06's own states, at +2, +1, 0, −1, −2, −3 and −4, (+2/+1) lies 1.39 eV above the valence-band top, (+1/0) lies 1.52 eV above the valence-band top, (0/−2) lies 1.43 eV below the conduction-band bottom, the metastable (−3/−4) lies 1.32 eV below the conduction-band bottom and (−2/−4) lies 1.20 eV below the conduction-band bottom."]}, "run_times": {"this_property": ["Our DFT code, r²SCAN single point (28 atoms, 16 k-points): 14 s on 4 vCPUs (AMD EPYC).", "Our DFT code, HSE06 single point (28 atoms, 18 k-points): 57 s on 32 vCPUs (AMD EPYC).", "Our DFT code, r²SCAN single point with band energies (28 atoms, 40 k-points, bands at 4 k-points): 11 s on 16 vCPUs (AMD EPYC).", "Our DFT code, r²SCAN DFPT Γ-point phonons, permittivity and Born charges with their ground state (28 atoms, 16 k-points, further k-points of its own for the field's response): 87 s on 16 vCPUs (AMD EPYC).", "pydefect, finite-size charge corrections, 78 runs: 2 to 4 s each on 4 vCPUs, summing to 2.9 min.", "Its runs, timed or not, include those on the perfect crystal, and the semilocal search for the defect's structures."]}}